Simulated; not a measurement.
{"formula": "Ba2MgAu4Ga3", "space_group": "P-4m2", "property": "relaxed structure and formation energy", "method": {"name": "r²SCAN", "program": "our DFT code", "known_error": "On alloys and other crystals with few anions or none in our tests, it missed measured formation enthalpies by 0.05 eV per atom and volumes by 1.5% on average. Its competing phases and elements may have used any of our builds. Put on one zero, their energies agreed within 0.13 meV per atom in nine of ten, but about one magnetic run in fifty ended in another state."}, "notes": ["A learned potential took the relaxation's first steps, and DFT finished it. No distortion of lower symmetry was looked for, except any that an order of spins or orbitals brings, so the crystal may be unstable against one.", "The values with spin–orbit coupling rest on a further run, with no atom moved. All the others leave it out. In our tests on six compounds, our DFT code and VASP differed by 0.01 eV per atom on average in the coupling's effect on the formation energy.", "The hull is built from a list of measured and predicted phases of these elements, in the same method. Most of those were relaxed by a learned potential and then loosely by DFT, which in a few left the potential's cell as it was.", "In our tests the cohesive energies of 22 transition metals missed by 0.4 eV per atom on average, and a compound carries its elements' errors in proportion.", "The states at the Fermi level are averaged over about 0.1 eV.", "A label such as Au1 counts that element's sites, in the structure's order.", "The formation energy is relative to bcc Ba, hcp Mg, fcc Au and α-Ga.", "Our list of phases has no other structure of this formula, so none was compared."], "structure": {"cell": {"a": 4.702, "c": 10.545}, "sites": [["Ba", "2g", 0, 0.5, 0.2565], ["Mg", "1a", 0, 0, 0], ["Au", "1c", 0.5, 0.5, 0.5], ["Au", "1d", 0, 0, 0.5], ["Au", "2g", 0, 0.5, 0.8699], ["Ga", "1b", 0.5, 0.5, 0], ["Ga", "2g", 0, 0.5, 0.6182]], "relaxed_in": "r²SCAN", "before_relaxation": {"source": "a calculated one from the Alexandria database", "space_group": "P-4m2", "cell": {"a": 4.691, "c": 10.955}, "sites": [["Ba", "2g", 0, 0.5, 0.2581], ["Mg", "1a", 0, 0, 0], ["Au", "1c", 0.5, 0.5, 0.5], ["Au", "1d", 0, 0, 0.5], ["Au", "2g", 0, 0.5, 0.8674], ["Ga", "1b", 0.5, 0.5, 0], ["Ga", "2g", 0, 0.5, 0.6192]]}}, "values": {"formation_energy_eV_per_atom": -0.63, "energy_above_hull_meV_per_atom": 34, "cohesive_energy_eV_per_atom": 3.43, "band_gap_eV": 0.0, "states_at_fermi_level_per_eV_per_atom": 0.68, "unenhanced_sommerfeld_coefficient_mJ_per_K2_per_mol_of_atoms": 1.6, "density_g_per_cm3": 9.23, "volume_Å3_per_atom": 23.31, "magnetic_order": "none", "formation_energy_with_spin_orbit_eV_per_atom": -0.643, "band_gap_with_spin_orbit_eV": 0.0, "states_at_fermi_level_with_spin_orbit_per_eV_per_atom": 0.66, "dimensions_of_bonding": 3, "is_polar": false, "nearest_neighbours_Å": {"Au–Ga": 2.65, "Mg–Au": 2.72, "Ba–Au": 3.48}, "neighbours": {"Ba": "8 Au (4 at 3.48 and 4 at 3.58 Å), 6 Ga at 3.58 Å and 2 Mg at 3.58 Å", "Mg": "4 Au at 2.72 Å, 4 Ga at 3.32 Å and 4 Ba at 3.58 Å", "Au1 and Au2": "4 Ga at 2.66 Å, 4 Au at 3.32 Å and 4 Ba at 3.48 Å", "Au3": "3 Ga (1 at 2.65 and 2 at 2.72 Å), 2 Mg at 2.72 Å and 4 Ba at 3.58 Å", "Ga1": "4 Au at 2.72 Å, 4 Mg at 3.32 Å and 4 Ba at 3.58 Å [distorted cuboctahedron]", "Ga2": "5 Au (1 at 2.65 and 4 at 2.66 Å) and 4 Ba at 3.58 Å"}, "lowest_mixture_of_other_formulas": [{"formula": "BaAuGa3", "space_group": "Cmcm", "share_of_atoms": 0.5, "formation_energy_eV_per_atom": -0.594, "structure_is_by_analogy": true}, {"formula": "BaAu2", "space_group": "P6/mmm", "share_of_atoms": 0.3, "formation_energy_eV_per_atom": -0.816, "structure_is_from": "the Materials Project"}, {"formula": "MgAu", "space_group": "Pm-3m", "share_of_atoms": 0.2, "formation_energy_eV_per_atom": -0.61, "structure_is_from": "the Materials Project"}], "energy_above_that_mixture_meV_per_atom": 34}, "notes_on_the_results": {"notes": ["No lower state came from starting with parallel spins."]}, "run_times": {"relaxation_and_ground_state": ["The learned potential PET-MAD, first guess at the structure, which DFT may not use (10 atoms): 14 s on 4 vCPUs (AMD EPYC).", "Our DFT code, r²SCAN single point, 5 runs (10 atoms): from 14 s (144 k-points, light settings) to 32 s (384 k-points) on 4 vCPUs (AMD EPYC), summing to 2.1 min.", "Our DFT code, r²SCAN relaxation (10 atoms, 192 k-points, 5 steps): 16 s on 16 vCPUs (AMD EPYC).", "Our DFT code, r²SCAN single point with band energies (10 atoms, 196 k-points, bands at 121 k-points): 19 s on 16 vCPUs (AMD EPYC).", "Our DFT code, r²SCAN single point with density of states (10 atoms, 72 k-points, 576-point k-mesh for the density of states): 25 s on 4 vCPUs (AMD EPYC).", "Our DFT code, r²SCAN+SOC single point with density of states (10 atoms, 72 k-points, 576-point k-mesh for the density of states): 34 s on 16 vCPUs (AMD EPYC).", "Together these used 29 vCPU-minutes."]}}